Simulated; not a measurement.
{"formula": "C6H10CuLi2O11", "space_group": "P-1", "property": "effective masses", "method": {"name": "r²SCAN+rVV10 without spin–orbit coupling or phonons, as the bare bands' conductivity masses, averaged over each edge's carriers at 300 K", "program": "The DFT code and BoltzTraP2 26.3.1"}, "notes": ["A carrier's mass is the harmonic mean over directions.", "The distance to the next band is the least at one k-point, among the states within 0.1 eV of the edge.", "A density-of-states mass is that of one band with both spins which would hold as many carriers.", "The moments are held in their order, which a real crystal may have lost at 300 K. Another order, even of nearly the same energy, can halve or double a heavy mass.", "Values are capped at 50 mₑ. A heavier mass is only rough, and the interpolation's noise can make it far too light.", "Coordinates of k are in the reciprocal axes of the conventional cell.", "The remaining notes are on the crystal's structure and ground state.", "r²SCAN binds monovalent Cu in oxides too weakly against divalent Cu and the metal, by about 0.1 eV for each Cu atom in our test against measurement. So it makes Cu₂O unstable against CuO and Cu, though the real one is stable.", "Without a U, the gap in r²SCAN+rVV10 of a compound with moments on an open d shell can be several times too narrow.", "r²SCAN+rVV10 can choose the wrong magnetic order, or give one to a crystal that really has none."], "caution": "Some of these results are doubtful; see the notes after them.", "structure": {"cell": {"a": 6.578, "b": 8.73, "c": 10.64, "alpha": 79.41, "beta": 73.54, "gamma": 69.71}, "sites": [["Li", "2i", 0.0159, 0.3448, 0.0613], ["Li", "2i", 0.2091, -0.0013, 0.5025], ["Cu", "2i", 0.2922, 0.3244, 0.5169], ["H", "2i", 0.098, 0.0464, 0.2978], ["H", "2i", 0.1231, 0.8568, 0.3267], ["H", "2i", 0.1616, 0.7543, 0.0808], ["H", "2i", 0.1949, 0.849, 0.9368], ["H", "2i", 0.2864, 0.4673, 0.1159], ["H", "2i", 0.2611, 0.6757, 0.6028], ["H", "2i", 0.3093, 0.8042, 0.6688], ["H", "2i", 0.3203, 0.1346, 0.9145], ["H", "2i", 0.4992, 0.3713, 0.1997], ["H", "2i", 0.4589, 0.8388, 0.2186], ["C", "2i", 0.225, 0.281, 0.2709], ["C", "2i", 0.2372, 0.5626, 0.2976], ["C", "2i", 0.248, 0.3597, 0.7893], ["C", "2i", 0.3176, 0.4215, 0.2131], ["C", "2i", 0.3275, 0.0657, 0.7308], ["C", "2i", 0.3618, 0.1767, 0.8106], ["O", "2i", 0.0898, 0.9578, 0.3688], ["O", "2i", 0.1223, 0.7738, 0.9959], ["O", "2i", 0.1548, 0.2218, 0.1995], ["O", "2i", 0.1665, 0.4374, 0.8893], ["O", "2i", 0.1872, 0.7048, 0.2402], ["O", "2i", 0.2257, 0.2243, 0.3898], ["O", "2i", 0.2251, 0.5376, 0.4203], ["O", "2i", 0.2455, 0.4303, 0.6736], ["O", "2i", 0.3046, 0.9314, 0.7837], ["O", "2i", 0.3354, 0.1072, 0.6082], ["O", "2i", 0.3315, 0.761, 0.585]], "relaxed_in": "r²SCAN+rVV10", "starting_structure": "a measured one from the Crystallography Open Database"}, "values": {"electron_mass_mₑ": "over 50", "electron_masses_by_direction_mₑ": {"at 14° from the normal to the ab plane": "over 50", "at 15° from b": "over 50", "at 13° from the normal to the bc plane": "over 50"}, "electron_density_of_states_mass_mₑ": 15, "effective_density_of_conduction_states_at_300_K_per_cm3": 1.5e+21, "conduction_bottom_at": "near k = (−0.09, 0.22, 0.14)", "distance_to_the_next_conduction_band_of_its_spin_eV": 0.0, "distance_to_the_conduction_bottom_of_the_other_spin_eV": 2.38, "hole_mass_mₑ": 49, "hole_masses_by_direction_mₑ": {"at 19° from the normal to the ab plane": 23, "at 16° from b": "over 50", "at 9° from the normal to the bc plane": "over 50"}, "hole_density_of_states_mass_mₑ": 19, "effective_density_of_valence_states_at_300_K_per_cm3": 2e+21, "valence_top_at": "near k = (0.41, 0.15, 0.57)", "distance_to_the_next_valence_band_of_its_spin_eV": 0.0, "distance_to_the_valence_top_of_the_other_spin_eV": 0.01}, "ground_state": {"method": "r²SCAN+rVV10", "program": "dft", "energy_above_hull_meV_per_atom": 74, "magnetic_order": "ferromagnetic", "kind_of_order_is_decided_in_this_method": false}, "notes_on_the_results": {"notes": ["Electrons, whose edge lies at a point near k = (−0.09, 0.22, 0.14): 55 mₑ at 14° from the normal to the ab plane, 160 at 15° from b and 440 at 13° from the normal to the bc plane, with a harmonic mean of 110. Their density-of-states mass, that of one band with both spins which would hold as many carriers as all their valleys do, is 15.4 mₑ. At the edge's own wavevector, the next band of its spin lies 0.03 eV higher. Among the states within 0.1 eV of the edge, that vertical distance falls to zero. The other spin's edge lies about 2.38 eV higher.", "Holes, whose edge lies at a point near k = (0.41, 0.15, 0.57): 23.0 mₑ at 19° from the normal to the ab plane, 83 at 16° from b and 190 at 9° from the normal to the bc plane, with a harmonic mean of 49.4. Their density-of-states mass, that of one band with both spins which would hold as many carriers as all their valleys do, is 18.8 mₑ. At the edge's own wavevector, the next band of its spin lies 0.01 eV lower. Among the states within 0.1 eV of the edge, that vertical distance falls to zero. The other spin's edge lies about 0.01 eV lower.", "HSE06 puts the valence top at zone-boundary point k = (0.5, 0, 0.5), so the holes' masses may differ from these.", "The gap of these bands, 2.02 eV, is well under HSE06's, 4.48, but HSE06 can overstate the gaps of such compounds, so either may be the nearer.", "The remaining notes are on the crystal's structure and ground state.", "Its volume ends 6% smaller than in the measured structure from which it began.", "The magnetic order is undecided, since the lowest states are too close to rank with confidence."], "on_the_method": {"known_error": "We have no test on magnets or on bands as narrow as its electrons' and holes', whose masses depend strongly on the functional, and whose real carriers often hop as small polarons."}}, "run_times": {"this_property": ["r²SCAN+rVV10 single point with band energies, 5 runs (60 atoms, 90 k-points, spin-polarised): from 46 s (bands at 2 k-points) to 2.5 min (bands at 320 k-points) on 16 vCPUs (AMD EPYC), summing to 8.2 min.", "BoltzTraP2, band interpolation and Boltzmann transport (60 atoms, 6 bands, 118 irreducible k-points): 2 s on 4 vCPUs (AMD EPYC).", "Together these used 2.2 vCPU-hours."]}}